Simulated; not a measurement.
{"formula": "Cs2MnV2O6Br2", "space_group": "Cmm2", "property": "phonon spectrum", "method": {"name": "harmonic phonons by finite displacements in r²SCAN+U", "program": "The DFT code for the forces and phonopy 4.13 for the interpolation, with our own scripts for the force constants and sums", "known_error": "In our tests of r²SCAN on magnetic insulators, mostly with a U, the highest optical frequency at Γ, without any longitudinal shift, was typically 1% from the measured one and at worst 35% (17 crystals), and the entropy, which lacks the spins' part, up to 22% too low (4)."}, "notes": ["The force constants are from frozen waves at 8 distinct wavevectors, on a superlattice that is at least 11 Å across.", "Its magnetic state has less symmetry than its space group, as has any distortion that comes with it, which can split modes, and where it makes two kinds of one named point, the softer is listed.", "The LO–TO splitting is from Born charges and ε∞ found by perturbation theory with PBEsol+U, on the crystal as relaxed in PBEsol+U, with a U of 3.9 eV on Mn and 2.4 eV on V, so the longitudinal modes and the highest frequency are less sure than the rest.", "The optical frequencies at Γ are without the shift of the longitudinal modes.", "The sums over the modes are given whether or not the crystal survives to each temperature, and leave out anharmonicity, thermal expansion and the spins' part.", "An instability between the calculated wavevectors could be missed, as could a weak one to a uniform strain.", "The Debye temperature is that of a Debye spectrum with the same mean frequency, and can lie far from the usual one, which rests on the sound waves.", "Wavevectors q are in the reciprocal axes of the conventional cell. After ≡ comes the shortest equivalent one.", "The remaining notes are on the crystal's structure and ground state.", "In our tests on oxides of divalent Mn or Ni, the gap in r²SCAN with a U was mostly too narrow, by up to 1.8 eV.", "r²SCAN+U can choose the wrong magnetic order, or give one to a crystal that really has none."], "caution": "Some of these results are doubtful; see the notes after them.", "values": {"has_imaginary_modes": null, "highest_frequency_cm-1": 1026, "optical_frequencies_at_gamma_cm-1": [24, 43, 49, 50, 56, 60, 65, 66, 69, 73, 77, 87, 89, 110, 117, 117, 126, 144, 206, 210, 219, 270, 321, 323, 337, 355, 368, 379, 516, 560, 690, 858, 910, 947, 972, 998], "highest_longitudinal_frequency_at_gamma_cm-1": 1018, "frequencies_at_zone_boundary_cm-1": {"q = (0, 0, 1/2)": [9, 43, 44, 44, 44, 47, 47, 52, 57, 61, 65, 70, 79, 79, 82, 98, 108, 111, 122, 125, 178, 202, 210, 218, 271, 319, 322, 339, 359, 366, 376, 519, 560, 690, 851, 911, 938, 980, 1026], "q = (1, 0, 0) ≡ (0, 1, 0)": [21, 31, 35, 36, 49, 50, 52, 55, 58, 64, 65, 74, 86, 88, 91, 96, 102, 117, 125, 142, 158, 174, 213, 218, 236, 323, 337, 354, 355, 369, 378, 517, 560, 690, 900, 945, 951, 979, 998], "q = (1/2, 1/2, 1/2)": [30, 37, 41, 44, 51, 52, 60, 62, 64, 70, 72, 76, 86, 97, 98, 113, 123, 131, 136, 176, 179, 186, 199, 250, 262, 285, 313, 354, 358, 360, 374, 534, 534, 810, 814, 922, 924, 996, 997], "q = (1, 0, 1/2) ≡ (0, 1, 1/2)": [34, 37, 40, 42, 45, 51, 52, 53, 66, 70, 71, 75, 81, 91, 92, 93, 100, 111, 122, 151, 174, 178, 213, 218, 234, 323, 339, 352, 356, 367, 370, 519, 559, 690, 867, 917, 930, 983, 1022], "q = (1/2, 1/2, 0)": [38, 42, 43, 47, 49, 52, 54, 62, 68, 75, 80, 82, 85, 88, 96, 114, 124, 131, 136, 147, 182, 187, 198, 248, 260, 286, 315, 355, 356, 358, 378, 537, 538, 818, 838, 927, 930, 985, 985]}, "dispersion_cm-1": {"(ζ, 0, 0)": {"ζ = 0": [0, 0, 0, 26, 43, 49, 54, 60, 65, 66, 69, 73, 77, 87, 89, 107, 110, 117, 117, 126, 144, 206, 210, 219, 270, 321, 330, 337, 355, 368, 379, 516, 560, 797, 858, 910, 947, 972, 998], "ζ = 1/2*": [35, 40, 43, 48, 50, 51, 56, 57, 73, 75, 79, 82, 88, 89, 94, 111, 119, 129, 140, 154, 181, 189, 191, 253, 257, 287, 313, 355, 356, 360, 377, 537, 538, 819, 837, 927, 930, 985, 985], "ζ = 1": [21, 31, 35, 36, 49, 50, 52, 55, 58, 64, 65, 74, 86, 88, 91, 96, 102, 117, 125, 142, 158, 174, 213, 218, 236, 323, 337, 354, 355, 369, 378, 517, 560, 690, 900, 945, 951, 979, 998]}, "(0, ζ, 0)": {"ζ = 0": [0, 0, 0, 24, 43, 50, 50, 56, 60, 65, 66, 73, 73, 77, 89, 92, 114, 117, 117, 126, 144, 208, 210, 219, 279, 321, 323, 337, 355, 368, 384, 516, 560, 690, 900, 947, 947, 975, 998], "ζ = 1/2*": [15, 19, 33, 36, 45, 46, 54, 56, 57, 60, 68, 72, 79, 84, 89, 99, 116, 117, 119, 122, 143, 202, 212, 218, 253, 323, 337, 341, 355, 369, 382, 516, 560, 690, 900, 945, 950, 977, 998], "ζ = 1": [21, 31, 35, 36, 49, 50, 52, 55, 58, 64, 65, 74, 86, 88, 91, 96, 102, 117, 125, 142, 158, 174, 213, 218, 236, 323, 337, 354, 355, 369, 378, 517, 560, 690, 900, 945, 951, 979, 998]}, "(0, 0, ζ)": {"ζ = 0": [0, 0, 0, 24, 43, 49, 50, 56, 61, 66, 66, 69, 74, 77, 87, 98, 110, 117, 126, 136, 160, 206, 210, 219, 270, 323, 323, 337, 355, 368, 379, 521, 560, 690, 858, 910, 951, 972, 1018], "ζ = 1/4*": [2, 28, 33, 34, 44, 46, 50, 56, 56, 59, 70, 72, 77, 78, 85, 97, 109, 114, 126, 128, 170, 204, 210, 218, 270, 321, 323, 338, 357, 367, 378, 520, 560, 690, 854, 910, 944, 976, 1022], "ζ = 1/2": [9, 43, 44, 44, 44, 47, 47, 52, 57, 61, 65, 70, 79, 79, 82, 98, 108, 111, 122, 125, 178, 202, 210, 218, 271, 319, 322, 339, 359, 366, 376, 519, 560, 690, 851, 911, 938, 980, 1026]}}, "density_of_states": {"bin_width_cm-1": 100, "percent_of_modes": [39, 18, 9, 14, 0, 5, 0, 2, 3, 9, 2]}, "mean_frequency_cm-1": 287, "mean_frequency_by_element_cm-1": {"Cs": 52, "Mn": 150, "V": 408, "O": 416, "Br": 81}, "debye_temperature_of_the_mean_frequency_K": 550, "widest_gap_cm-1": 132, "branch_groups": [{"branches": 31, "range_cm-1": [0, 384], "kinetic_energy_percent": {"O": 40, "Br": 19, "Cs": 19, "V": 12}}, {"branches": 2, "range_cm-1": [516, 560], "kinetic_energy_percent": {"V": 51, "O": 49}}, {"branches": 2, "range_cm-1": [690, 900], "kinetic_energy_percent": {"O": 76, "V": 23}}, {"branches": 2, "range_cm-1": [910, 951], "kinetic_energy_percent": {"O": 78, "V": 22}}, {"branches": 2, "range_cm-1": [972, 1026], "kinetic_energy_percent": {"O": 77, "V": 23}}], "zero_point_energy_meV_per_atom": 53.3, "vibrational_free_energy_meV_per_atom": {"50 K": 52, "100 K": 46, "200 K": 25, "298 K": -5, "600 K": -135, "1000 K": -364}, "vibrational_entropy_J_per_K_mol_atoms": {"50 K": 6.6, "100 K": 14.5, "200 K": 25.6, "298 K": 33.2, "600 K": 48.6, "1000 K": 60.7}, "isochoric_heat_capacity_J_per_K_mol_atoms": {"50 K": 9.0, "100 K": 13.7, "200 K": 18.1, "298 K": 20.3, "600 K": 23.2, "1000 K": 24.3}, "isochoric_specific_heat_at_298_K_J_per_g_K": 0.389, "mean_on_site_force_constant_N_per_m": {"Cs": 24, "Mn": 102, "V": 799, "O": 257, "Br": 38}, "rms_displacement_along_one_axis_at_298_K_Å": null, "rms_displacement_along_one_axis_at_0_K_Å": null, "rms_displacement_by_axis_at_298_K_Å": null}, "structure": {"cell": {"a": 5.671, "b": 17.862, "c": 5.724}, "sites": [["Cs", "4e", 0, 0.3656, 0], ["Mn", "2a", 0, 0, 0.467], ["V", "4e", 0, 0.1999, 0.4943], ["O", "4c", 0.25, 0.25, 0.3833], ["O", "4e", 0, 0.1117, 0.3972], ["O", "4e", 0, 0.2018, 0.7769], ["Br", "2a", 0, 0, 0.9275], ["Br", "2b", 0, 0.5, 0.4745]], "relaxed_in": "r²SCAN+U (U = 1.7 eV on Mn and 1 eV on V)", "starting_structure": "a calculated one from the Materials Project"}, "ground_state": {"method": "r²SCAN+U", "program": "dft", "energy_above_hull_meV_per_atom": 11, "magnetic_order": "antiferromagnetic"}, "notes_on_the_results": {"notes": ["No mode is imaginary at the wavevectors that were calculated. Between them the interpolation dips to 7i cm⁻¹ in a few modes, which is probably its own error. Calculated directly at q = (1/8, 1/8, 1/8), where it gave 5i, the lowest mode is 15 cm⁻¹.", "The mode of 9 cm⁻¹ at q = (0, 0, 1/2) is within the calculation's noise of zero, and so might be imaginary.", "The zone's boundary is listed only where a wave doubles the cell. The softest mode there has 34% of its kinetic energy on Br, 32% on Cs and 29% on O, and moves the atoms mostly along a. O moves furthest.", "The displacements are unsettled and may be far off, and the sums at 50 to 200 K are less sure than the rest, since they rest on the longest waves, which the interpolation makes too soft.", "The forces are those of its calculated antiferromagnetic order at 0 K.", "The dispersion's lines are in the reciprocal axes of the conventional cell, and run from Γ up to the wave that doubles the primitive cell. A point with * is interpolated, which is least sure for the lowest branches, and can make a real mode imaginary. At ζ = 0 the longitudinal modes have their shift for that direction. The moments make some equivalent directions unlike. Each line is only one of those, and its indices don't say which. Here the interpolation may well make the lowest modes too soft."]}, "run_times": {"this_property": ["r²SCAN+U single point, 227 runs (spin-polarised): from 22 s (26 atoms, 48 k-points) to 6.2 min (104 atoms, 16 k-points) on 16 vCPUs, summing to 5.3 h.", "PBEsol+U single point (26 atoms, 18 k-points, spin-polarised): 22 s on 4 vCPUs (AMD EPYC).", "PBEsol+U single point (26 atoms, 75 k-points, spin-polarised): 30 s on 16 vCPUs (AMD EPYC).", "PBEsol+U relaxation (26 atoms, 18 k-points, spin-polarised, 8 steps): 22 s on 16 vCPUs (AMD EPYC).", "PBEsol+U single point with band energies, 2 runs (26 atoms, 75 k-points, spin-polarised): 36 s (bands at 18 k-points) and 62 s (bands at 55 k-points) on 16 vCPUs (AMD EPYC).", "PBEsol+U DFPT permittivity and Born charges with their ground state (26 atoms, 32 k-points, further k-points of its own for the field's response, spin-polarised): 2.1 min on 16 vCPUs (AMD EPYC).", "phonopy, phonon spectrum and thermal properties from given force constants (13 atoms): 4 s on 4 vCPUs (AMD EPYC).", "phonopy, phonon density of states from given force constants (13 atoms): 3 s on 4 vCPUs (AMD EPYC).", "phonopy, phonon dispersion from given force constants (13 atoms): 2 s on 4 vCPUs (AMD EPYC).", "Together these used 87 vCPU-hours."]}}